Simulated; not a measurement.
{"formula": "Nb3O7Cl", "space_group": "Pnma", "property": "refractive index and optical absorption", "method": {"name": "r²SCAN by independent particles, moved to HSE06's gap, without excitons, local fields, phonons or spin–orbit coupling", "program": "dft", "known_error": "In our tests on 54 crystals with direct gaps over 1.2 eV, it missed the refractive index measured below the gap by 3% on average, while Abbe numbers were about a quarter too high, and absorption near the edge was often only half the measured."}, "notes": ["The onsets share the error of HSE06's gap. In our tests on 25 oxides of early transition metals to which it gave 2 to 4 eV, HSE06 missed the measured gap, mostly an edge of absorption, by 0.4 eV on average, and was usually too wide.", "The remaining notes are on the crystal's structure and ground state.", "The gap in r²SCAN is typically 20 to 30% too narrow, by our tests."], "values": {"refractive_index_at_long_wavelengths": 2.2, "electronic_permittivity": 4.83, "refractive_index_at_589_nm": 2.29, "refractive_index_at_589_nm_by_polarisation": {"along a": 2.24, "along b": 2.38, "along c": 2.25}, "birefringence_at_long_wavelengths": 0.117, "birefringence_at_589_nm": 0.143, "abbe_number": 17, "onset_of_direct_absorption_at_1_per_μm_eV": 3.55, "onset_above_band_gap_eV": 0.2, "onset_of_direct_absorption_at_10_per_μm_eV": 3.88, "direct_absorption_at_589_nm_per_μm": 0, "efficiency_of_an_ideal_solar_cell_0.5_μm_thick_by_direct_absorption_percent": 1.1}, "structure": {"cell": {"a": 15.595, "b": 10.953, "c": 3.847}, "sites": [["Nb", "4c", 0.0307, 0.25, 0.0474], ["Nb", "8d", 0.164, 0.5361, 0.0011], ["O", "4c", 0.0242, 0.25, 0.5137], ["O", "8d", 0.0668, 0.6253, 0.9943], ["O", "8d", 0.1139, 0.1163, 0.0056], ["O", "8d", 0.2001, 0.5298, 0.5021], ["Cl", "4c", 0.2587, 0.25, 0.5066]], "relaxed_in": "r²SCAN", "starting_structure": "a measured one from the Crystallography Open Database"}, "ground_state": {"method": "r²SCAN", "program": "dft", "energy_above_hull_meV_per_atom": 0, "magnetic_order": "none"}, "notes_on_the_results": {"notes": ["Every transition is moved up by 0.83 eV, which makes the least direct gap 3.35 eV, as in HSE06. That is also its band gap.", "The transition across r²SCAN's least direct gap, at Γ, is forbidden or nearly so: its Kane energy 2|p|²/m is under 0.01 eV. The first transition at that point whose mean Kane energy is 1 eV or more lies 0.67 eV higher.", "Some polarisation reaches 1 per μm at 3.49 eV, and at 3.68 eV all of them do, a spread of 0.19 eV. By axis, it is first reached at 3.66 eV along a, 3.49 eV along b and 3.68 eV along c.", "Up to 10 eV, the mean ε₂, smoothed by 0.1 eV, has peaks of 6.0 at 5.3 eV, 6.9 at 6.3 eV and 4.7 at 9.6 eV."]}, "run_times": {"this_property": ["HSE06 single point with band energies (44 atoms, 24 k-points, bands at 5 k-points): 59 s on 32 vCPUs (AMD EPYC).", "r²SCAN single point with independent-particle optics (44 atoms, 36 k-points, 18-point k-mesh for the optics, 373 bands, k·p interpolation between the k-points): 93 s on 16 vCPUs (AMD EPYC).", "r²SCAN single point with independent-particle optics (44 atoms, 36 k-points, 1 k-point for the optics, 130 empty bands): 43 s on 16 vCPUs (AMD EPYC).", "Together these used 68 vCPU-minutes."]}}